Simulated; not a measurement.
{"formula": "Ca2Pt4AgSb3", "space_group": "P-4m2", "property": "optical response and colour of a metal", "method": {"name": "r²SCAN", "program": "dft", "known_error": "In our tests on 21 metals, its reflectance near 633 nm missed the measured one by 4 percentage points in the median, but by 19 to 28 in copper, TiN and AuAl₂, and in an earlier test by 38 in VN."}, "notes": ["The spectrum is that of independent particles, without local fields or spin–orbit coupling. The free electrons' damping isn't calculated, but taken as 0.1 eV. The transitions between bands are smeared by 0.1 eV, and their lifetimes, which would smooth peaks and dips, are left out.", "A reflectance is a flat surface's at normal incidence, and the colour is that of its mirror reflection in daylight. They and ε are means over polarisations. The film is free-standing and has that mean ε, and the sunlight is AM1.5G. The sphere is far smaller than the wavelength, and a value for a range is a mean over photon energy.", "The lowest plasmon is taken as the first energy at which ε₁ rises through zero with an ε₂ under 2, or under 5 if that zero is sharp. The strongest peak of energy loss can lie far higher. Over 8 eV ε₁ often grazes zero, so the plasmon can be many eV wide, and another zero could have counted. Its energy hasn't been tested against measurement."], "values": {"unscreened_plasma_energy_of_free_electrons_eV": 4.4, "least_unscreened_plasma_energy_over_polarisations_eV": 3.73, "polarisation_of_plasmon_and_onset": "across c", "lowest_plasmon_eV": 13.21, "interband_onset_eV": null, "reflectance_percent": {"450 nm": 43, "550 nm": 45, "633 nm": 48, "650 nm": 50}, "permittivity_at_633_nm": {"ε1": -2.3, "ε2": 10}, "interband_ε2": {"0.5 eV": 43, "0.75 eV": 25, "1 eV": 21, "1.25 eV": 17, "1.5 eV": 19, "2 eV": 10, "3 eV": 11, "5 eV": 6.4}, "plasmonic_quality_−ε1/ε2_at_633_nm": 0.22, "colour_CIELAB": {"L*": 73, "a*": 0, "b*": 3, "C*": 3}, "sunlight_absorbed_by_an_opaque_piece_percent": 45, "daylight_through_a_10_nm_film_percent": 39, "width_of_hyperbolic_range_eV": 0.0, "absorption_of_a_small_sphere_in_water_um2_per_um3": {"400 to 700 nm": 21, "700 to 1350 nm": 8.0}, "mean_interband_ε2_from_800_to_2500_nm": 22}, "structure": {"cell": {"a": 4.531, "c": 10.687}, "sites": [["Ca", "2g", 0, 0.5, 0.2506], ["Pt", "1a", 0, 0, 0], ["Pt", "1b", 0.5, 0.5, 0], ["Pt", "2g", 0, 0.5, 0.6335], ["Ag", "1c", 0.5, 0.5, 0.5], ["Sb", "1d", 0, 0, 0.5], ["Sb", "2g", 0, 0.5, 0.8701]], "relaxed_in": "r²SCAN", "starting_structure": "a calculated one from the Alexandria database"}, "ground_state": {"method": "r²SCAN", "program": "dft", "energy_above_hull_meV_per_atom": 72, "magnetic_order": "none"}, "notes_on_the_results": {"notes": ["The free electrons' plasma energy is 4.40 eV (4.7 across c and 3.7 along c). The plasmon is given for light polarised across c, where the crystal conducts best. That polarisation's ε₁ first rises through zero at 1.40 eV, but with an ε₂ of 12 that is too damped to count as a plasmon. The lowest zero that is sharp, or has little loss, is the plasmon at 13.21 eV.", "For light polarised across c, the ε₂ of the transitions between bands is already over 1 at 0.3 eV, the lowest energy that is looked at, so no onset is given. A clear window, in which it stays under 1 just above the plasmon, is looked for only where the plasmon lies under 5 eV.", "At 633 nm, by axis, ε is 1.8 + 9.6i across c and −10 + 12i along c. Depending on the polarisation, it reflects 38% across c and 67% along c, a contrast of 29 points.", "The absorption of a small sphere of it in water has no strong, clear peak between 0.5 and 5 eV, but rises to 57 μm² per μm³ by 5 eV. The sphere's plasmon needs ε₁ near −3.5 and a small ε₂.", "From 3.01 eV to 4.18 eV, ε₁ is negative for one polarisation and positive for another, and that is the widest of several such stretches. But to count as hyperbolic it has to be larger in size than ε₂ in both, and no such range is 0.05 eV wide. Within that stretch it comes nearest at 3.40 eV, where ε is −1.4 + 9.6i across c and 1.6 + 7.5i along c."]}, "run_times": {"this_property": ["r²SCAN single point with independent-particle optics (10 atoms, 256 k-points, 128-point k-mesh for the optics, 174 bands, k·p interpolation between the k-points): 2.3 min on 4 vCPUs (AMD EPYC)."]}}